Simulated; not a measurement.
{"formula": "ZnSnO3", "space_group": "R3c", "property": "point defect", "of": {"defect": "Zn vacancy"}, "method": {"name": "HSE06 supercell at one k-point, with the atoms held where r²SCAN left them after a search in PBEsol, and corrected for its size", "program": "VASP 6.6.1, with our DFT code for the band gap and the permittivities, and pydefect 0.10.1 for the correction", "known_error": "This sort of defect wasn't checked systematically, but donors' levels deeper than 0.1 eV were 0.3 eV from measured ones on average, and anion vacancies' 0.5 eV; it binds localised holes less deeply than our study in r²SCAN, by up to 2 eV in the widest gaps."}, "notes": ["Charges from +4 to −2 were calculated, in a supercell of 80 atoms whose images lie 10.5 Å apart. There, at one mean-value k-point, away from Γ, VASP relaxed 38 defect structures with PBEsol, and then, with r²SCAN, the best at each charge that the defect held. A relaxation stops, often at its first step in the second functional, once it is predicted to gain under 4 meV more in the first or 8 meV in the second, and that gain is counted. One that runs out of steps may have up to 50 meV left. The size correction (after Kumagai and Oba) uses a static permittivity of 13 to 22 by axis.", "VASP then ran HSE06 on seven of the defect's structures and on the perfect cell, with the atoms held. Those are the states that were stable in r²SCAN or might become so, and the hybrid hasn't tested any other charge. The valence-band top is the perfect cell's highest level, moved by r²SCAN's step from its k-point to the true top, and the gap of 3.1 eV is HSE06's by our DFT code. These values leave out spin–orbit coupling, which hardly changes the ground state's gap.", "At a charge of 0 or above, the vacancy's holes can bond the anions around it in many ways. So further starting structures brought those anions together, or moved one towards the empty site. The most promising new structures, if any, were also relaxed in r²SCAN, and count where it finds them clearly lower. A still lower one isn't ruled out.", "Only the nearest neighbours are listed, so longer bonds may be left out.", "The remaining notes are on the crystal's structure and ground state.", "The gap of an oxide of Zn, Cd, In or tetravalent Sn in r²SCAN is often half the real one."], "caution": "Some of these results are doubtful; see the notes after them.", "values": {"host_band_gap_eV": 3.14, "stable_charges": [3, 2, 1, 0, -1, -2], "further_charges_may_be_stable": true, "transition_levels": [{"charges": "+3/+2", "above_valence_band_eV": 0.48, "below_conduction_band_eV": 2.67}, {"charges": "+2/+1", "above_valence_band_eV": 1.0, "below_conduction_band_eV": 2.14}, {"charges": "+1/0", "above_valence_band_eV": 1.11, "below_conduction_band_eV": 2.03}, {"charges": "0/-1", "above_valence_band_eV": 1.17, "below_conduction_band_eV": 1.97}, {"charges": "-1/-2", "above_valence_band_eV": 1.17, "below_conduction_band_eV": 1.97}]}, "structure": {"cell": {"a": 5.27, "c": 14.02}, "sites": [["Zn", "6a", 0, 0, 0], ["Sn", "6a", 0, 0, 0.2179], ["O", "18b", 0.0358, 0.3569, 0.2876]], "relaxed_in": "r²SCAN", "starting_structure": "a calculated one from the Materials Project"}, "ground_state": {"method": "r²SCAN", "program": "our DFT code", "energy_above_hull_meV_per_atom": 32, "magnetic_order": "none"}, "notes_on_the_results": {"notes": ["A hybrid can put a charge's structures and spins in another order than r²SCAN does, and tends to favour bonds between anions. So any other one that r²SCAN had relaxed was to be repeated too, if by r²SCAN's differences of energy it would come within 0.2 eV of being stable in HSE06, or within 0.8 eV where it has more such bonds than r²SCAN's choice. That added one run, at a charge of +2. For the charge of +2, a state with one more such bond and no unpaired electron lies 0.22 eV below the first one that HSE06 ran, and takes its place. r²SCAN had put it 0.06 eV above its own choice.", "As the Fermi level rises through the gap, the defect's charge goes from +3 to +2, then +1, then 0, then −1, then −2. (+3/+2) lies 0.48 eV above the valence-band top and 2.67 eV below the conduction-band bottom. (+2/+1) lies 1.00 eV above the valence-band top and 2.14 eV below the conduction-band bottom. (+1/0) lies 1.11 eV above the valence-band top and 2.03 eV below the conduction-band bottom. (0/−1) lies 1.17 eV above the valence-band top and 1.97 eV below the conduction-band bottom. (−1/−2) lies 1.17 eV above the valence-band top and 1.97 eV below the conduction-band bottom.", "Counting from the valence-band top, the study from r²SCAN's energies, in the same gap, has (+3/+2) at 0.53 eV; (+2/−1) at 1.03 eV; (−1/−2) at 1.37 eV. That study's energy at a charge of −1 isn't plain r²SCAN's, whose self-interaction tends to spread a carrier. The trapped hole's energy is taken from its orbital, as calculated in the same structure without that carrier.", "At a charge of −2, its 6 nearest O (at first 1.99 to 2.33 Å away) move about 0.15 Å outwards. At a charge of −1, with one unpaired electron and 72% of the atoms' spin on one O, its 6 nearest O (at first 1.99 to 2.33 Å away) move about 0.15 Å outwards. At a charge of 0, its 6 nearest O (at first 1.99 to 2.33 Å away) move by up to 0.2 Å outwards and 0.3 Å inwards, and two O have formed a bond of 1.52 Å. At a charge of +1, with one unpaired electron and 73% of the atoms' spin on one O, one O atom nearby moves 2.0 Å, into the empty site, and then has 1 O at 1.36 Å. At a charge of +2, one O atom nearby moves 2.0 Å, into the empty site, and then has 2 O at 1.42 to 1.54 Å. At a charge of +3, with one unpaired electron and 77% of the atoms' spin on two O, one O atom nearby moves 2.1 Å, into the empty site, and then has 2 O at 1.32 to 1.41 Å.", "At a charge of +2, HSE06 leaves a force of 1.6 eV/Å, net of any in the perfect cell, on an atom, so that state might gain up to some tenths of an eV by relaxing. With self-interaction taken out, the study in r²SCAN traps a hole 1.37 eV from the valence-band top, at a charge of −1. Methods can differ by half an eV or more on such a carrier, even on one structure.", "The study in r²SCAN has these doubts, which the hybrid hasn't tested. With the Fermi level at the valence-band top, Sn on Zn's site and a distant vacancy of Sn together may cost less, so there this vacancy may turn into such a pair.", "The charges +1, 0 and −1 are stable by 0.06 eV at most, which is within this method's error, so they may not all be stable. HSE06 often makes so wide a gap too narrow, by a few tenths of an eV or, in the widest, by over 2 eV, so levels may lie further from one edge or both than is given, and one just inside the true gap may be missed.", "The remaining notes are on the crystal's structure and ground state.", "Only estimates put some other structures of this formula higher, so one may still be lower. They rest partly on a stored DFT result in VASP's r²SCAN+rVV10, shifted by a fit to the scale of our DFT code's r²SCAN, and partly on a structure that a learned potential relaxed, and DFT didn't."]}, "run_times": {"this_property": ["Our DFT code, r²SCAN single point (10 atoms, 108 k-points): 4 s on 4 vCPUs (AMD EPYC).", "Our DFT code, HSE06 single point (10 atoms, 108 k-points): 14 s on 16 vCPUs (Intel Xeon).", "Our DFT code, r²SCAN single point with band energies (10 atoms, 196 k-points, bands at 4 k-points): 5 s on 4 vCPUs (AMD EPYC).", "Our DFT code, r²SCAN DFPT Γ-point phonons, permittivity and Born charges with their ground state (10 atoms, 5×5×5 k-mesh, further k-points of its own for the field's response): 28 s on 16 vCPUs (AMD EPYC).", "pydefect, finite-size charge corrections, 51 runs: 2 to 6 s each on 4 vCPUs, summing to 2.0 min.", "Its runs, timed or not, include those on the perfect crystal, and the semilocal search for the defect's structures."]}}